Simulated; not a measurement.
{"formula": "Ag2CuAsS4", "space_group": "I-4", "property": "lattice thermal conductivity", "of": {"temperature_K": 300}, "method": {"name": "the phonons' Boltzmann equation with three-phonon, four-phonon and isotope scattering, and wave-like tunnelling between branches, on forces from r²SCAN", "program": "The DFT code, phono3py 4.13 and FourPhonon 1.3, with our own scripts for the force constants", "known_error": "In our test of r²SCAN near 300 K on 7 crystals with such strongly damped phonons, it was typically a factor of 1.4 from the measured value, and mostly too low."}, "notes": ["Ag and Cu are ordered here on sites with like surroundings, over which a real sample may mix them at random. The conductivity is the ordered model's. Scattering by disorder is left out, so the disordered alloy's may be several times lower, above all where it mixes unlike masses.", "The conductivity is a mean over directions, for the perfect lattice as it is at 0 K, whether or not that survives to this temperature.", "The force constants were fitted to the forces in 178 randomly displaced supercells, with Born charges found by perturbation theory with r²SCAN.", "The strongest bonds set the cubic forces' share, which says little of a loosely held atom.", "The carriers' medians are weighted by the heat that each mode carries, and that of the free path needn't be the product of the other two. These medians follow whichever modes still carry the heat, so more scattering can raise them.", "Branches are counted from the lowest at each wavevector.", "The phonons' mesh has 1,210 wavevectors, and a listed mode's share of the heat is that of all its equivalent wavevectors together. The modes nearest Γ also stand for the longer waves that the mesh misses, so their shares, and those of the lowest frequencies, depend on the mesh. The four-phonon rates are sampled at random, so the lifetime and share of a mode that is scattered mostly that way can be far off.", "Tunnelling between branches is in the conductivity, and is left out of the shares of the heat and of the medians.", "The grains' walls are taken to scatter every phonon. The values by axis within one grain have the bulk crystal's tunnelling.", "An element's sites are numbered in the order in which the structure lists them.", "Wavevectors q are in the reciprocal axes of the conventional cell.", "The remaining notes are on the crystal's structure and ground state.", "r²SCAN puts Cu's and Ag's filled d levels too high, so such a compound's gap is typically 0.6 to 1.1 eV too narrow, and can close."], "caution": "Some of these results are doubtful; see the notes after them.", "values": {"conductivity_W_per_m_K": 0.44, "conductivity_by_axis_W_per_m_K": {"a": 0.47, "b": 0.47, "c": 0.39}, "isotopically_pure_conductivity_W_per_m_K": 0.44, "conductivity_in_100_nm_grains_W_per_m_K": 0.41, "conductivity_by_axis_within_one_100_nm_grain_W_per_m_K": {"a": 0.45, "b": 0.45, "c": 0.34}, "frequency_below_which_heat_is_carried_in_100_nm_grains_cm-1": {"50%": 35, "90%": 137}, "percent_of_heat_by_the_lowest_three_branches_in_100_nm_grains": 41, "lattice_thermal_diffusivity_mm2_per_s": 0.24, "isochoric_heat_capacity_MJ_per_m3_K": 1.82, "heat_carriers": {"median_free_path_nm": 2.4, "median_speed_km_per_s": 1.4, "median_lifetime_ps": 2.3, "percent_of_heat_capacity_that_carries_half_the_heat": 1.6}, "frequency_below_which_heat_is_carried_cm-1": {"50%": 35, "90%": 130}, "percent_of_heat_by_frequency_cm-1": {"0 to 25": 26, "25 to 50": 48, "50 to 75": 8, "75 to 100": 5, "100 to 125": 3, "125 to 150": 3, "150 to 175": 0, "175 to 200": 1, "200 to 225": 2, "225 to 250": 1, "over 250": 5}, "percent_of_heat_by_branch": {"1": 13, "2": 15, "3": 11, "4": 9, "5": 28, "6": 5, "7 to 24": 19}, "modes_that_carry_the_most_heat": [{"branch": 5, "at": "q = (0, 0, 1/5)", "equivalent_wavevectors": 2, "frequency_cm-1": 25, "speed_km_per_s": 3.5, "lifetime_ps": 19, "percent_of_heat": 7.5}, {"branch": 5, "at": "q = (1/11, 1/11, 0)", "equivalent_wavevectors": 4, "frequency_cm-1": 33, "speed_km_per_s": 4.1, "lifetime_ps": 8.9, "percent_of_heat": 6.4}, {"branch": 5, "at": "q = (1/11, 0, 1/5)", "equivalent_wavevectors": 8, "frequency_cm-1": 35, "speed_km_per_s": 3.3, "lifetime_ps": 5.8, "percent_of_heat": 6.2}, {"branch": 2, "at": "q = (1/11, 0, 0)", "equivalent_wavevectors": 4, "frequency_cm-1": 12, "speed_km_per_s": 2.2, "lifetime_ps": 12, "percent_of_heat": 2.9}, {"branch": 5, "at": "q = (1/11, 1/11, 1/5)", "equivalent_wavevectors": 8, "frequency_cm-1": 42, "speed_km_per_s": 3.1, "lifetime_ps": 3.0, "percent_of_heat": 2.4}, {"branch": 1, "at": "q = (1/11, 0, 1/5)", "equivalent_wavevectors": 8, "frequency_cm-1": 12, "speed_km_per_s": 1.4, "lifetime_ps": 12, "percent_of_heat": 2.3}, {"branch": 4, "at": "q = (1/11, 0, 0)", "equivalent_wavevectors": 4, "frequency_cm-1": 22, "speed_km_per_s": 3.6, "lifetime_ps": 3.3, "percent_of_heat": 2.1}, {"branch": 5, "at": "q = (2/11, 0, 0)", "equivalent_wavevectors": 4, "frequency_cm-1": 42, "speed_km_per_s": 3.2, "lifetime_ps": 3.1, "percent_of_heat": 1.2}], "heat_capacity_weighted_anharmonic_linewidth_percent_of_frequency": 7.4, "cubic_forces_at_classical_thermal_displacements_percent_of_harmonic": 24, "four_phonon_percent_of_heat_carrying_phonons_scattering": 39, "tunnelling_percent_of_conductivity": 35}, "structure": {"cell": {"a": 5.696, "c": 10.343}, "sites": [["Ag", "2a", 0, 0, 0], ["Ag", "2c", 0, 0.5, 0.25], ["Cu", "2b", 0, 0, 0.5], ["As", "2d", 0, 0.5, 0.75], ["S", "8g", 0.2045, 0.7426, 0.6251]], "relaxed_in": "r²SCAN", "starting_structure": "a calculated one from the Alexandria database"}, "ground_state": {"method": "r²SCAN", "program": "dft", "energy_above_hull_meV_per_atom": 13, "magnetic_order": "none"}, "notes_on_the_results": {"notes": ["The conductivity would be 51% higher without four-phonon scattering, and 2% lower in the relaxation-time approximation.", "Our own correction for the longest sound waves, which phono3py's mesh samples poorly, gives 8% of the conductivity.", "Tunnelling isn't calculated again for the mean values without four-phonon scattering, with one isotope of each element and in grains, but is held at 0.16 W/(m K).", "By the fitted force constants, the lowest optical mode at Γ is 20 cm⁻¹, moving the atoms mostly perpendicular to c, with 76% of its kinetic energy on Ag (45% on Ag2 and 31% on Ag1) and 15% on S; and the lowest mode of the waves that double the cell, at q = (1/2, 0, 1/2), is 27 cm⁻¹, with 67% of its kinetic energy on Ag (41% on Ag1 and 26% on Ag2), 17% on S and 11% on Cu. Under 40 cm⁻¹ the fit can be off by tens of cm⁻¹, and can hide a weak instability.", "At 300 K its phonons are strongly damped. Heat then also shifts their frequencies, which is left out, and can change the value by a third or more.", "A separate calculation of its harmonic spectrum, by frozen waves, found no imaginary mode at its own wavevectors."]}, "run_times": {"this_property": ["Drawing of randomly displaced supercells: 2 s on 4 vCPUs (AMD EPYC).", "r²SCAN single point, 132 runs: from 10 s (24 atoms, 12 k-points) to 75 s (24 atoms, 32 k-points) on 4 vCPUs, summing to 56 min.", "r²SCAN single point, 50 runs: from 8 s (40 atoms, 9 k-points) to 22 s (40 atoms, 12 k-points) on 16 vCPUs, summing to 11 min.", "r²SCAN DFPT permittivity and Born charges with their ground state (8 atoms, 245 k-points, 9×9×9 k-mesh for the density and further k-points of its own for the field's response): 4.8 min on 4 vCPUs (Intel Xeon 6975P-C).", "phono3py and FourPhonon, phonon Boltzmann transport with three-phonon scattering and randomly sampled four-phonon processes, after a fit of force constants to given forces (8 atoms, 1,210 three-phonon q-points): 2.1 min on 16 vCPUs (AMD EPYC).", "Together these used 7.4 vCPU-hours."]}}